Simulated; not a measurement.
{"formula": "Cs2Ca2P6O18·2H2O", "space_group": "P2_1/c", "property": "band gap under pressure", "method": {"name": "r²SCAN, from cells of slightly less and more volume with the shape and atoms relaxed, at 0 K", "program": "dft", "known_error": "In our tests of r²SCAN on nine mostly stiff crystals without moments, the gap's dE/d ln V was on average 1.0 eV from the measured one and its dE/dP 7 meV per GPa, though a soft crystal's error per GPa can be many times that."}, "notes": ["The remaining notes are on the crystal's structure and ground state.", "The gap in r²SCAN is typically 20 to 30% too narrow, by our tests."], "structure": {"cell": {"a": 9.067, "b": 12.355, "c": 9.869, "beta": 116.74}, "sites": [["Cs", "4e", 0.0636, 0.202, 0.045], ["Ca", "4e", 0.4119, 0.604, 0.7252], ["H", "4e", 0.3187, 0.1612, 0.4695], ["H", "4e", 0.4279, 0.2359, 0.0003], ["P", "4e", 0.1007, 0.5212, 0.8417], ["P", "4e", 0.2622, 0.0147, 0.8573], ["P", "4e", 0.3184, 0.6144, 0.1372], ["O", "4e", 0.089, 0.0616, 0.732], ["O", "4e", 0.1138, 0.0987, 0.3449], ["O", "4e", 0.1482, 0.5663, 0.009], ["O", "4e", 0.1853, 0.5864, 0.7703], ["O", "4e", 0.244, 0.5153, 0.4951], ["O", "4e", 0.2858, 0.5955, 0.2832], ["O", "4e", 0.318, 0.7331, 0.1152], ["O", "4e", 0.3873, 0.0971, 0.8673], ["O", "4e", 0.4022, 0.2046, 0.5505], ["O", "4e", 0.46, 0.5486, 0.1478]], "relaxed_in": "r²SCAN", "starting_structure": "a calculated one from the Materials Project"}, "values": {"gap_slope_with_pressure_meV_per_GPa": 101, "gap_slope_with_log_volume_eV": -3.22, "least_direct_gap_slope_with_log_volume_eV": -3.45, "hydrostatic_bulk_modulus_GPa": 31.7}, "ground_state": {"method": "r²SCAN", "program": "dft", "energy_above_hull_meV_per_atom": 19, "band_gap_eV": 6.1, "magnetic_order": "none"}, "notes_on_the_results": {"notes": ["With 2% less and more volume (steps of 0.02 in ln V), and the shape and atoms relaxed, the pressure changes by +0.68 and −0.59 GPa, which is a bulk modulus of 31.7 GPa. Each 1% of volume changes a by 0.23%, b by 0.37% and c by 0.44%, and the angles too.", "The r²SCAN gap changes by +64 meV when squeezed and by −65 meV when stretched, so dE/d ln V is −3.22 eV and dE/dP is 101.5 meV per GPa.", "The least direct gap changes by +69 meV when squeezed and by −69 meV when stretched, so its dE/d ln V is −3.45 eV and its dE/dP is 109.0 meV per GPa."]}, "run_times": {"this_property": ["r²SCAN relaxation in a fixed cell, 7 runs (68 atoms, 48 k-points): from 97 s (4 steps) to 6.6 min (10 steps) on 16 vCPUs (Intel Xeon), summing to 28 min.", "r²SCAN single point with band energies, 3 runs (68 atoms, 12 k-points, bands at 23 k-points): 26 to 57 s each on 16 vCPUs (Intel Xeon), summing to 2.0 min.", "Together these used 8.0 vCPU-hours."]}}